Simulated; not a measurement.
{"formula": "Ba3P2", "space_group": "I-42d", "property": "surface energy and band edges", "of": {"face": "(1 1 0)", "terminations": ["Ba, with 2 P at 0.53 Å beneath it as cut", "P, with Ba2P2 at 0.15 Å beneath it as cut"]}, "method": {"name": "r²SCAN+rVV10 on a slab", "program": "dft"}, "notes": ["The slab's two sides differ, so its energy and stress are their means, and any pair of numbers is in the order of the terminations.", "The slab is bare and stoichiometric. A learned potential (PET-OMat) chose its cut."], "caution": "Some of these results are doubtful; see the notes after them.", "values": {"mean_surface_energy_J_per_m2": null, "ionisation_energy_eV": null, "electron_affinity_eV": null}, "structure": {"cell": {"a": 9.775, "c": 29.275}, "sites": [["Ba", "16e", 0.0633, 0.1862, 0.0653], ["Ba", "16e", 0.0692, 0.188, 0.3909], ["Ba", "16e", 0.0851, 0.1622, 0.7319], ["P", "8c", 0, 0, 0.1652], ["P", "8d", 0.3783, 0.25, 0.125], ["P", "16e", 0.138, 0.2399, 0.2885]], "relaxed_in": "r²SCAN+rVV10", "starting_structure": "a calculated one from the Materials Project", "slab": {"atoms": 120, "thickness_A": 20.7, "surface_cell": {"a": 13.82, "b": 16.19, "gamma": 115.3}}}, "ground_state": {"method": "r²SCAN+rVV10", "program": "dft", "energy_above_hull_meV_per_atom": 0, "magnetic_order": "none"}, "notes_on_the_results": {"notes": ["As cut, the slab has an electric field inside, from a polar cut or from charge that passes between its sides, and it wasn't relaxed. Another termination of this face needn't have one. Such a field tilts a slab's levels, and makes its energy depend on its thickness. So its figures are unreliable, and none is given as a value.", "The cut breaks 14.3 Ba–P (3.18 to 3.59 Å) bonds per nm², besides 1.0 Ba–P (3.79 Å) contacts, for the two new faces together.", "The remaining notes are on the crystal's structure and ground state.", "Learned potentials relaxed some other structures of this formula and put them higher, and DFT didn't calculate them, so one may still be lower.", "In r²SCAN+rVV10, a gap as narrow as this crystal's is often half the real one, or less."], "on_the_method": {"known_error": "None applies, since it gives no value."}}, "run_times": {"this_property": ["The learned potential PET-OMat, first guess at the structure, which DFT may not use (40 atoms): 11 s on 4 vCPUs (AMD EPYC).", "The learned potential PET-OMat, screening and relaxations of candidate slabs, 3 runs (at most 128 atoms): from 54 s (1 face) to 6.4 min (12 faces) on 16 vCPUs (AMD EPYC), summing to 8.8 min.", "r²SCAN+rVV10 relaxation in a fixed cell, 10 runs (cell with vacuum): from 35 s (40 atoms, 9 k-points, 6 steps) to 14 min (120 atoms, 12 k-points, 11 steps) on 16 vCPUs, summing to 41 min.", "r²SCAN+rVV10 single point, 24 runs: from 10 s (40 atoms, 4 k-points, cell with vacuum) to 18 min (120 atoms, 24 k-points, cell with vacuum) on 16 vCPUs, summing to 98 min.", "r²SCAN+rVV10 single point with band energies, 6 runs: from 11 s (40 atoms, 16 k-points, bands at 1 k-point) to 14 min (120 atoms, 24 k-points, bands at 14 k-points, cell with vacuum) on 16 vCPUs (AMD EPYC), summing to 42 min.", "HSE06 single point (40 atoms, 9 k-points): 49 s on 32 vCPUs (Intel Xeon).", "HSE06 single point, 3 runs (cell with vacuum): from 72 s (40 atoms, 4 k-points) to 7.4 min (80 atoms, 4 k-points) on 16 vCPUs (AMD EPYC), summing to 12 min.", "Together these used 54 vCPU-hours.", "These runs were for 6 cuts of its faces together."]}}